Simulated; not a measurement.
{"formula": "KF", "space_group": "Fm-3m", "property": "the electronic and static permittivities, Born charges and optical vibrations at Γ", "method": {"name": "the dielectric response, starting from the crystal as relaxed in r²SCAN+D3", "program": "our DFT code", "run_in": "r²SCAN+D3", "as_run": ["Our DFT code calculated the response to a field and the vibrations at Γ by perturbation theory in r²SCAN+D3, for the relaxed crystal."], "by_quantity": ["birefringence: r²SCAN+D3, of the electrons alone, at long wavelengths; in size", "refractive index: r²SCAN+D3, of the electrons alone, at long wavelengths"], "in_general": "Perturbation theory gives the electronic permittivity and, except in most magnets, the Born charges. Where it can't take the ground state's functional, another stands in. Harmonic vibrations give the ions' part. Against measurements, r²SCAN's electronic permittivity was typically 5% off (HSE06's 2%), at worst 31% high or 66% low, and the top frequency 3%. Across 120 crystals, r²SCAN's static permittivity was typically 4% off below 20, and 21% above. Our DFT code gives the electrons' response and force constants. A repeat uses VASP. Our own scripts take slopes where runs give only forces or Berry phases, impose symmetry and sum rules, find the modes, and apply Gonze and Lee's formulas."}, "notes": ["Our DFT code calculated the response to a field and the vibrations at Γ by perturbation theory in r²SCAN+D3, for the relaxed crystal."], "structure": {"cell": {"a": 5.284}, "sites": [["K", "4a", 0, 0, 0], ["F", "4b", 0.5, 0.5, 0.5]], "relaxed_in": "r²SCAN+D3", "starting_structure": "a measured one from the Crystallography Open Database"}, "values": {"electronic_permittivity": 1.95, "static_permittivity": 5.2, "refractive_index": 1.396, "birefringence": 0, "lowest_optical_vibration_at_Γ_in_cm⁻¹": 203, "highest_vibration_at_Γ_without_the_longitudinal_shift_in_cm⁻¹": 203, "highest_vibration_at_Γ_with_the_longitudinal_shift_in_cm⁻¹": 332}, "notes_on_the_results": {"notes": ["Electronic permittivity ε∞, with the ions held: 1.95. Well below the gap and above the vibrations, the mean gives a refractive index of 1.396.", "Born charges in e, as means over directions: K +1.13, F −1.13.", "Static permittivity, with the ions free and the cell held: 5.21. The ions' part comes from the vibration at 203 cm⁻¹, whose kinetic energy is 67% F and 33% K.", "Optical vibrations at Γ, without the longitudinal shift, in cm⁻¹: 203* (×3). Those marked * are infrared-active. With the field that a long polar wave brings, the highest frequency in any direction is 332 cm⁻¹."]}, "run_times": {"this_calculation": ["Our DFT code, r²SCAN+D3 DFPT Γ-point phonons, permittivity and Born charges with their ground state (2 atoms, 6×6×6 k-mesh): 5 s on 4 vCPUs (Intel Xeon)."]}}